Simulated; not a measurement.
{"material": "amorphous SiO₂/largely crystalline HfO₂ with an oxide layer of 50% Ca and 50% Y", "family": "dipole layers between amorphous silica and largely crystalline hafnia", "design": {"dopant": "Ca", "codopant": "Y", "share": 50}, "added_cations_1e14_per_cm2": {"Ca": 3.63, "Y": 3.63}, "method": "Learned potentials made this structure. NEP89 quenched the two films, and PET-MAD relaxed them, and then, with every mass set to 25 u, melted the middle of the stack at 5000 K, held it at 3200 K for 4.5 ps, cooled it to 1400 K in 9 ps and then to 100 K, and relaxed it. r²SCAN at 500 eV (PAW, Γ point, dipole correction) then relaxed it for up to 12 steps, towards 0.12 eV/Å. Atoms tagged 0 stayed where the potentials put them, and those tagged 2 moved as one body. The undoped stacks' and crystalline oxides' values were calculated beforehand in the DFT code, with the same PAW files. A threshold shift is the vacuum step of a blank, which is the same stack with a layer of HfO₂, less this stack's.", "check_against_measurements": "This method missed its check: for six elements, differences between mean shifts were 0.32 V off, where 0.25 was allowed and predicting no change gives 0.44. That supports a large change's direction, and not its size. The other quantities are unchecked. No measured shift was compared for Ca. Measured with Y alone, in other stacks: −0.14 V for 0.1 nm of its oxide, and −0.22 V for 0.7 nm (Zheng et al., IEEE Transactions on Electron Devices, 2022).", "limits": "There is no silicon channel, gate metal or fixed charge, and the layer was put at the interface by hand. The potentials have no explicit long-range electrostatics. PET-MAD's energies favour large dipoles more than r²SCAN's do, so it probably exaggerates differences between layers. The slab's free faces can set its gap. The melt's height is fixed by an assumed volume for each oxide, which the added thickness mostly repeats.", "note": "This is one small glass. Its step scatters from glass to glass by 0.6 to 1.2 V, depending on the layer, so only the mean of many is a prediction. A state's shares are as the DFT code divides it among the atoms, and another division would give other shares.", "zero_of_the_shifts": "The blank only adds HfO₂ to HfO₂, which should shift nothing, yet its vacuum step lies 0.26 ± 0.05 V from that of the stack with no layer, for an unknown cause. So the zero of these shifts is unsure by about that much, and those from the blank were mostly more negative than the measured ones.", "threshold_shift_of_all_cells_V": {"mean": -0.735, "standard_error": 0.08, "cells": 128, "mean_from_the_stack_with_no_layer": -0.47}, "r2SCAN": {"vacuum_step_hafnia_less_silica_eV": -0.258, "slab_gap_eV": 4.331, "highest_filled_state_shares": {"O": 0.94, "Si": 0.0, "Hf": 0.03, "Ca": 0.01, "Y": 0.02}, "lowest_empty_state_shares": {"O": 0.67, "Si": 0.17, "Hf": 0.05, "Ca": 0.08, "Y": 0.04}, "threshold_shift_V": -0.887, "largest_force_left_eV_per_angstrom": 0.106, "dopants": {"Ca": {"effective_coordination_number": 4.93, "oxygen_bond_angstrom": 2.377, "share_of_its_oxygens_on_Si": 0.57, "share_of_its_oxygens_on_Hf": 0.52}, "Y": {"effective_coordination_number": 4.93, "oxygen_bond_angstrom": 2.259, "share_of_its_oxygens_on_Si": 0.82, "share_of_its_oxygens_on_Hf": 0.12}}, "Si_O_Si_bridges": 40, "oxygens_on_one_Si": 16, "O_O_bonds": 0}, "structure_from_the_learned_potentials": {"cell_angstrom": [10.5, 10.5, 29.0], "elements": "O O O O O O O O O Si O O Si Si O Si Si Si O O O O O O O Si O O O O O Si O O O O O O O O O O Si Si Si O Si O O O Si O O O Si Si O O Si Si Si O Si O Si Si O O Si O Si Si O Hf O O Hf Hf Hf O O Hf Hf O O O O Hf O O O O Hf Hf Hf Hf Hf O O O O Hf Hf O O O Hf O Hf O O O Hf Hf O O Hf O O Hf O Hf O O O Hf Hf O O O O O O Hf O O O O O O O O O O Ca O O Y O Y Ca Ca O O Ca Y O Y O O O O", "tags": "011011101101010001010010001001110010000111001101111111010001000001001111211122121221111211221111112221122222122211212222221212211111221222121111111111111111111111", "positions_angstrom": [[2.528, 2.356, 7.82], [3.197, 9.533, 13.623], [10.058, 8.558, 10.884], [9.384, 2.866, 5.548], [1.459, 2.352, 10.152], [1.018, 5.086, 14.715], [9.546, 0.535, 10.626], [5.701, 1.542, 8.206], [4.118, 1.938, 10.182], [2.375, 8.711, 9.489], [9.777, 0.232, 5.817], [8.49, 6.054, 12.27], [1.121, 2.605, 8.594], [1.18, 5.967, 13.382], [4.651, 5.591, 5.278], [5.046, 5.304, 8.432], [5.757, 1.38, 6.593], [10.125, 9.725, 9.777], [10.267, 6.33, 7.633], [8.84, 3.583, 11.59], [6.161, 8.542, 7.935], [0.676, 4.146, 8.438], [5.125, 0.06, 12.192], [8.3, 8.687, 6.266], [2.06, 7.514, 8.418], [2.782, 2.344, 6.202], [2.597, 0.902, 12.013], [6.246, 7.569, 5.492], [6.214, 5.723, 7.4], [2.442, 8.051, 10.953], [1.268, 9.91, 9.49], [9.419, 5.078, 11.468], [2.756, 3.814, 5.514], [6.211, 10.37, 6.118], [6.785, 2.22, 10.571], [10.495, 1.789, 7.753], [9.468, 9.701, 8.272], [2.093, 6.323, 6.109], [4.251, 1.66, 5.98], [3.847, 9.19, 8.992], [8.11, 1.547, 12.777], [5.836, 8.563, 10.564], [6.706, 8.83, 6.438], [8.045, 3.649, 6.134], [3.818, 0.459, 13.121], [6.358, 3.582, 12.843], [3.29, 5.213, 6.096], [6.045, 8.217, 13.192], [2.793, 6.19, 13.121], [4.712, 6.642, 9.316], [2.813, 2.26, 11.088], [5.438, 4.048, 9.339], [7.637, 9.673, 11.877], [8.234, 7.359, 15.109], [1.117, 7.121, 7.147], [7.43, 2.834, 11.969], [1.428, 1.684, 5.553], [7.371, 4.934, 5.306], [9.78, 4.975, 8.399], [8.822, 0.285, 12.072], [6.162, 5.963, 5.795], [6.855, 2.518, 6.158], [9.676, 9.382, 6.701], [8.59, 4.231, 7.574], [10.389, 1.69, 6.121], [5.163, 8.258, 9.164], [3.717, 4.89, 7.627], [0.492, 8.458, 6.456], [6.048, 9.274, 11.994], [9.404, 5.405, 9.88], [5.526, 2.413, 9.576], [8.516, 8.409, 16.282], [3.518, 9.051, 23.722], [3.452, 4.266, 17.813], [1.448, 3.035, 17.748], [10.439, 2.636, 19.787], [1.768, 2.651, 23.292], [1.769, 7.9, 23.29], [9.661, 3.422, 18.008], [7.02, 6.61, 23.658], [3.698, 2.654, 19.069], [3.518, 5.236, 22.191], [5.269, 7.899, 23.29], [10.083, 8.911, 16.269], [1.01, 1.566, 14.781], [3.32, 3.724, 15.903], [8.134, 7.574, 17.648], [0.022, 10.486, 22.191], [10.474, 5.852, 20.023], [2.082, 0.148, 17.958], [0.016, 3.801, 23.715], [5.267, 9.366, 21.902], [1.716, 1.64, 19.39], [5.038, 1.263, 19.596], [5.253, 6.606, 19.488], [0.199, 9.792, 18.056], [8.882, 1.112, 19.604], [6.984, 5.385, 20.083], [0.019, 6.612, 23.658], [3.52, 1.361, 23.664], [1.769, 4.115, 21.9], [1.283, 3.193, 15.658], [3.526, 9.042, 17.908], [8.771, 9.37, 21.898], [1.771, 1.388, 21.71], [8.772, 6.641, 21.704], [8.768, 2.649, 23.285], [0.02, 9.053, 23.716], [6.858, 9.27, 18.371], [7.016, 3.8, 23.711], [5.265, 1.387, 21.704], [7.02, 1.36, 23.655], [8.518, 6.49, 19.5], [1.845, 6.584, 19.577], [5.268, 6.638, 21.706], [1.236, 8.089, 18.365], [5.267, 2.65, 23.285], [8.768, 4.118, 21.897], [8.774, 1.39, 21.702], [0.018, 5.235, 22.19], [1.771, 6.637, 21.707], [7.019, 10.483, 22.189], [0.321, 0.127, 20.032], [3.519, 3.802, 23.718], [2.022, 5.643, 17.796], [7.018, 5.235, 22.19], [3.519, 10.484, 22.196], [5.191, 5.227, 17.952], [5.113, 10.472, 18.061], [3.495, 5.356, 20.024], [6.913, 7.882, 19.848], [3.464, 0.273, 20.123], [1.772, 9.364, 21.898], [8.77, 7.902, 23.286], [6.898, 0.322, 19.994], [3.518, 6.61, 23.662], [0.019, 1.36, 23.662], [5.266, 4.116, 21.896], [3.12, 8.141, 16.202], [7.019, 9.051, 23.715], [7.96, 2.511, 18.593], [9.973, 1.135, 17.661], [9.767, 10.089, 13.2], [8.845, 9.646, 18.892], [1.113, 7.046, 16.241], [9.776, 3.284, 16.034], [3.085, 3.64, 11.878], [4.45, 3.868, 13.843], [0.52, 5.283, 11.993], [4.273, 7.504, 14.384], [2.663, 5.734, 10.86], [9.438, 1.058, 15.316], [5.383, 7.926, 17.799], [0.513, 7.453, 13.596], [6.872, 5.774, 16.417], [1.3, 9.29, 12.466], [8.78, 5.187, 17.984], [8.638, 7.913, 13.056], [7.569, 9.715, 16.392], [4.159, 1.696, 14.028], [3.536, 7.874, 19.546], [5.242, 5.696, 14.859]]}, "structure_after_r2SCAN": {"cell_angstrom": [10.5, 10.5, 29.0], "elements": "O O O O O O O O O Si O O Si Si O Si Si Si O O O O O O O Si O O O O O Si O O O O O O O O O O Si Si Si O Si O O O Si O O O Si Si O O Si Si Si O Si O Si Si O O Si O Si Si O Hf O O Hf Hf Hf O O Hf Hf O O O O Hf O O O O Hf Hf Hf Hf Hf O O O O Hf Hf O O O Hf O Hf O O O Hf Hf O O Hf O O Hf O Hf O O O Hf Hf O O O O O O Hf O O O O O O O O O O Ca O O Y O Y Ca Ca O O Ca Y O Y O O O O", "tags": "011011101101010001010010001001110010000111001101111111010001000001001111211122121221111211221111112221122222122211212222221212211111221222121111111111111111111111", "positions_angstrom": [[2.528, 2.356, 7.82], [3.186, 9.534, 13.576], [10.107, 8.59, 10.842], [9.384, 2.866, 5.548], [1.435, 2.334, 10.143], [0.799, 5.063, 14.556], [9.551, 0.562, 10.587], [5.701, 1.542, 8.206], [4.1, 1.955, 10.17], [2.37, 8.747, 9.46], [9.777, 0.232, 5.817], [8.392, 6.088, 12.164], [1.121, 2.605, 8.594], [1.071, 5.98, 13.277], [4.651, 5.591, 5.278], [5.046, 5.304, 8.432], [5.757, 1.38, 6.593], [10.156, 9.757, 9.748], [10.267, 6.33, 7.633], [8.798, 3.588, 11.621], [6.161, 8.542, 7.935], [0.676, 4.146, 8.438], [5.093, 0.082, 12.117], [8.3, 8.687, 6.266], [2.06, 7.514, 8.418], [2.782, 2.344, 6.202], [2.58, 0.92, 11.999], [6.246, 7.569, 5.492], [6.214, 5.723, 7.4], [2.436, 8.124, 10.935], [1.28, 9.955, 9.398], [9.34, 5.088, 11.422], [2.756, 3.814, 5.514], [6.211, 10.37, 6.118], [6.779, 2.216, 10.554], [10.495, 1.789, 7.753], [9.468, 9.701, 8.272], [2.093, 6.323, 6.109], [4.251, 1.66, 5.98], [3.838, 9.206, 8.93], [8.07, 1.521, 12.743], [5.773, 8.531, 10.557], [6.706, 8.83, 6.438], [8.045, 3.649, 6.134], [3.807, 0.454, 13.081], [6.29, 3.548, 12.835], [3.29, 5.213, 6.096], [5.992, 8.263, 13.181], [2.675, 6.23, 13.06], [4.683, 6.648, 9.286], [2.787, 2.264, 11.07], [5.437, 4.05, 9.337], [7.59, 9.678, 11.762], [8.051, 7.154, 14.967], [1.117, 7.121, 7.147], [7.386, 2.83, 11.97], [1.428, 1.684, 5.553], [7.371, 4.934, 5.306], [9.78, 4.975, 8.399], [8.777, 0.274, 11.995], [6.162, 5.963, 5.795], [6.855, 2.518, 6.158], [9.676, 9.382, 6.701], [8.59, 4.231, 7.574], [10.389, 1.69, 6.121], [5.138, 8.261, 9.141], [3.717, 4.89, 7.627], [0.492, 8.458, 6.456], [6.003, 9.285, 11.958], [9.295, 5.382, 9.837], [5.514, 2.414, 9.572], [8.181, 8.267, 16.11], [3.13, 8.929, 23.494], [3.107, 4.193, 17.68], [1.118, 2.953, 17.553], [10.07, 2.533, 19.578], [1.381, 2.528, 23.064], [1.382, 7.777, 23.061], [9.363, 3.31, 17.782], [6.633, 6.488, 23.43], [3.311, 2.544, 18.909], [3.13, 5.113, 21.963], [4.881, 7.776, 23.062], [9.717, 8.856, 16.073], [0.813, 1.568, 14.518], [3.05, 3.681, 15.747], [7.794, 7.451, 17.477], [-0.365, 10.364, 21.963], [10.106, 5.73, 19.799], [1.702, 0.075, 17.755], [-0.371, 3.679, 23.487], [4.88, 9.244, 21.674], [1.35, 1.544, 19.198], [4.652, 1.151, 19.386], [4.894, 6.511, 19.26], [-0.168, 9.715, 17.862], [8.488, 1.032, 19.375], [6.608, 5.266, 19.85], [-0.368, 6.489, 23.43], [3.133, 1.239, 23.436], [1.382, 3.992, 21.672], [1.024, 3.164, 15.465], [3.14, 8.977, 17.758], [8.384, 9.247, 21.67], [1.384, 1.266, 21.482], [8.385, 6.518, 21.476], [8.381, 2.526, 23.056], [-0.368, 8.931, 23.488], [6.472, 9.17, 18.15], [6.628, 3.677, 23.483], [4.878, 1.264, 21.476], [6.632, 1.237, 23.427], [8.153, 6.361, 19.299], [1.471, 6.487, 19.358], [4.881, 6.515, 21.478], [0.868, 8.011, 18.18], [4.88, 2.527, 23.057], [8.381, 3.996, 21.669], [8.387, 1.268, 21.474], [-0.369, 5.112, 21.962], [1.384, 6.514, 21.478], [6.632, 10.361, 21.961], [-0.077, 0.027, 19.809], [3.131, 3.68, 23.489], [1.66, 5.56, 17.572], [6.63, 5.113, 21.961], [3.131, 10.362, 21.967], [4.859, 5.128, 17.74], [4.734, 10.38, 17.84], [3.11, 5.234, 19.778], [6.538, 7.782, 19.624], [3.091, 0.128, 19.887], [1.384, 9.241, 21.67], [8.383, 7.779, 23.058], [6.516, 0.228, 19.761], [3.131, 6.488, 23.433], [-0.368, 1.238, 23.433], [4.879, 3.994, 21.667], [2.741, 8.101, 16.032], [6.632, 8.929, 23.487], [7.623, 2.429, 18.318], [9.644, 1.066, 17.429], [9.685, 10.056, 13.132], [8.45, 9.593, 18.633], [0.761, 6.987, 16.055], [9.504, 3.223, 15.789], [3.035, 3.661, 11.835], [4.319, 3.836, 13.793], [0.449, 5.321, 11.871], [4.185, 7.517, 14.416], [2.659, 5.791, 10.826], [9.227, 1.009, 15.099], [4.989, 7.837, 17.578], [0.392, 7.458, 13.525], [6.698, 5.54, 16.257], [1.255, 9.302, 12.502], [8.456, 5.066, 17.772], [8.548, 7.912, 13.014], [7.15, 9.51, 16.14], [4.182, 1.654, 14.018], [3.169, 7.756, 19.353], [5.077, 5.651, 14.734]]}, "run_times": ["melt and quench of 2 cells with the learned potential PET-MAD, 64 runs (162 atoms): 2,284 to 5,014 s each on 4 vCPUs (AMD EPYC, Intel Xeon).", "r²SCAN relaxation, 128 runs (162 atoms): 101 to 951 s each on 16 vCPUs (AMD EPYC, Intel Xeon).", "HSE06 single point, 4 runs (162 atoms): 421 to 576 s each on 16 vCPUs (AMD EPYC)."]}